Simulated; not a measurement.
{"material": "amorphous SiO₂/largely crystalline HfO₂ with an oxide layer of 50% In and 50% U", "family": "dipole layers between amorphous silica and largely crystalline hafnia", "design": {"dopant": "U", "codopant": "In", "share": 50}, "added_cations_1e14_per_cm2": {"In": 3.63, "U": 3.63}, "method": "Learned potentials made this structure. NEP89 quenched the two films, and PET-MAD relaxed them, and then, with every mass set to 25 u, melted the middle of the stack at 5000 K, held it at 3200 K for 4.5 ps, cooled it to 1400 K in 9 ps and then to 100 K, and relaxed it. r²SCAN at 500 eV (PAW, Γ point, dipole correction) then relaxed it for up to 12 steps, towards 0.12 eV/Å. Atoms tagged 0 stayed where the potentials put them, and those tagged 2 moved as one body. The undoped stacks' and crystalline oxides' values were calculated beforehand in the DFT code, with the same PAW files. A threshold shift is the vacuum step of a blank, which is the same stack with a layer of HfO₂, less this stack's.", "check_against_measurements": "This method missed its check: for six elements, differences between mean shifts were 0.32 V off, where 0.25 was allowed and predicting no change gives 0.44. That supports a large change's direction, and not its size. The other quantities are unchecked. No measured shift was compared for In. No measured shift was compared for U.", "limits": "There is no silicon channel, gate metal or fixed charge, and the layer was put at the interface by hand. The potentials have no explicit long-range electrostatics. PET-MAD's energies favour large dipoles more than r²SCAN's do, so it probably exaggerates differences between layers. The slab's free faces can set its gap. The melt's height is fixed by an assumed volume for each oxide, which the added thickness mostly repeats.", "note": "This is one small glass. Its step scatters from glass to glass by 0.6 to 1.2 V, depending on the layer, so only the mean of many is a prediction. A state's shares are as the DFT code divides it among the atoms, and another division would give other shares.", "zero_of_the_shifts": "The blank only adds HfO₂ to HfO₂, which should shift nothing, yet its vacuum step lies 0.26 ± 0.05 V from that of the stack with no layer, for an unknown cause. So the zero of these shifts is unsure by about that much, and those from the blank were mostly more negative than the measured ones. This layer's mean shift is negative from the blank and positive from the stack with no layer, so the calculation doesn't show which way it moves a threshold.", "threshold_shift_of_all_cells_V": {"mean": -0.14, "standard_error": 0.062, "cells": 125, "mean_from_the_stack_with_no_layer": 0.115}, "r2SCAN": {"vacuum_step_hafnia_less_silica_eV": -1.173, "slab_gap_eV": 0.77, "highest_filled_state_shares": {"Si": 0.0, "O": 0.89, "Hf": 0.03, "U": 0.07, "In": 0.0}, "lowest_empty_state_shares": {"Si": 0.0, "O": 0.11, "Hf": 0.0, "U": 0.89, "In": 0.0}, "threshold_shift_V": -0.443, "largest_force_left_eV_per_angstrom": 0.112, "dopants": {"In": {"effective_coordination_number": 4.82, "oxygen_bond_angstrom": 2.114, "share_of_its_oxygens_on_Si": 0.44, "share_of_its_oxygens_on_Hf": 0.31}, "U": {"effective_coordination_number": 4.76, "oxygen_bond_angstrom": 2.024, "share_of_its_oxygens_on_Si": 0.43, "share_of_its_oxygens_on_Hf": 0.38}}, "Si_O_Si_bridges": 40, "oxygens_on_one_Si": 16, "O_O_bonds": 0}, "structure_from_the_learned_potentials": {"cell_angstrom": [10.5, 10.5, 30.0], "elements": "Si O Si O O O O O O Si O O O O Si Si O Si O Si O O O O Si O Si Si O O Si O O Si Si Si O O O Si O Si O O O Si Si Si Si O O O O O O O O O O O Si Si O O Si O O Si O O O O Hf O O O O O O O O O O O Hf Hf Hf O Hf O O O O O Hf Hf O O Hf O Hf O O O Hf O O O O Hf Hf O O Hf O O O O Hf Hf O O Hf Hf O O Hf O O Hf O O O Hf Hf O O O Hf O Hf O Hf O U O O In O U In O O O O U O In O O O O U O O O O O In O", "tags": "11101010110010101110000110000110000010011010110111100110111000100001110011112122211211121222111221212222121122212221211121121112211112211221222211111111111111111111111111", "positions_angstrom": [[6.946, 0.172, 11.374], [9.935, 1.197, 10.124], [3.028, 8.284, 11.798], [9.895, 1.526, 6.31], [6.036, 3.415, 12.373], [2.95, 8.216, 5.588], [4.258, 7.191, 11.933], [3.954, 6.67, 9.012], [6.114, 5.885, 13.411], [8.937, 2.181, 10.998], [7.539, 0.433, 5.541], [5.524, 9.154, 5.513], [1.608, 7.504, 11.793], [8.316, 4.594, 7.953], [3.179, 6.932, 17.444], [4.426, 3.384, 8.836], [4.195, 1.556, 12.8], [7.279, 4.414, 9.227], [1.723, 2.189, 10.753], [0.412, 2.685, 6.853], [1.203, 8.597, 7.499], [1.874, 0.763, 8.477], [1.94, 2.366, 6.436], [7.024, 5.637, 10.302], [9.197, 6.009, 12.705], [10.326, 4.081, 6.288], [7.068, 9.426, 5.983], [8.041, 10.284, 8.582], [0.317, 2.795, 8.482], [5.791, 8.166, 9.95], [1.068, 2.204, 12.258], [9.375, 7.399, 7.533], [2.1, 6.208, 7.082], [9.219, 7.242, 5.916], [4.06, 9.236, 6.242], [2.875, 1.327, 7.287], [0.831, 0.724, 12.781], [3.12, 4.274, 8.507], [8.546, 5.795, 5.59], [6.678, 4.343, 13.518], [6.318, 9.557, 12.388], [1.636, 7.568, 6.309], [0.443, 8.709, 14.64], [5.764, 4.244, 8.482], [7.998, 3.206, 10.131], [5.021, 2.314, 11.67], [8.265, 1.59, 6.418], [4.329, 8.223, 9.239], [0.655, 6.841, 10.662], [4.346, 3.13, 10.437], [7.672, 9.973, 10.1], [0.289, 7.352, 5.383], [3.415, 0.221, 6.243], [10.063, 5.868, 11.345], [3.292, 8.914, 10.297], [9.588, 9.929, 8.247], [10.021, 2.912, 11.993], [5.81, 1.156, 10.814], [1.255, 3.116, 17.485], [7.849, 1.303, 7.997], [10.303, 8.498, 8.296], [2.657, 5.803, 8.556], [1.484, 5.932, 9.638], [7.112, 9.356, 7.615], [8.732, 4.411, 6.409], [4.313, 8.902, 7.793], [8.168, 8.371, 5.381], [0.88, 1.655, 9.471], [3.132, 9.281, 13.046], [10.459, 8.043, 9.833], [4.19, 2.051, 7.933], [7.878, 3.098, 5.917], [4.44, 9.903, 19.42], [5.726, 8.425, 15.018], [0.918, 5.902, 20.899], [1.552, 3.224, 13.419], [0.793, 4.258, 24.618], [3.404, 0.262, 15.43], [4.294, 4.258, 24.618], [0.794, 9.507, 24.618], [9.546, 1.849, 22.608], [4.09, 0.656, 20.913], [3.461, 3.319, 19.533], [7.794, 9.506, 24.617], [7.68, 10.197, 18.828], [4.572, 4.389, 18.345], [5.846, 7.151, 20.587], [4.295, 9.507, 24.618], [2.645, 7.098, 20.475], [6.045, 9.824, 22.798], [6.043, 1.851, 22.609], [9.545, 9.824, 22.797], [7.975, 0.661, 20.695], [9.127, 2.928, 15.518], [0.713, 4.543, 18.84], [2.544, 8.356, 24.189], [4.291, 7.067, 24.556], [2.521, 5.823, 18.583], [9.545, 3.107, 24.191], [0.806, 0.878, 16.126], [4.295, 5.692, 23.088], [7.796, 4.257, 24.619], [7.797, 7.065, 24.558], [4.296, 1.817, 24.565], [9.753, 7.26, 20.531], [2.544, 4.576, 22.8], [7.817, 6.379, 20.858], [3.392, 8.179, 18.495], [9.545, 4.571, 22.796], [6.045, 3.106, 24.192], [9.545, 8.356, 24.189], [0.184, 5.652, 16.816], [0.794, 7.065, 24.562], [4.296, 0.445, 23.092], [2.539, 7.102, 22.604], [4.144, 8.428, 20.862], [0.795, 1.816, 24.564], [7.24, 8.731, 17.398], [9.953, 2.036, 17.03], [0.617, 9.806, 19.057], [2.546, 1.854, 22.61], [6.169, 0.926, 15.118], [9.414, 2.088, 20.492], [2.544, 3.108, 24.193], [0.78, 0.653, 20.942], [1.066, 8.403, 20.418], [2.455, 1.868, 20.49], [6.046, 4.574, 22.8], [6.045, 7.1, 22.606], [7.884, 4.795, 19.224], [9.817, 0.826, 18.791], [0.799, 3.178, 20.324], [9.183, 8.906, 19.577], [7.796, 0.442, 23.091], [0.794, 5.694, 23.088], [6.282, 8.948, 19.767], [2.334, 7.187, 16.135], [7.795, 1.815, 24.56], [0.796, 0.444, 23.092], [4.205, 5.896, 21.004], [7.797, 5.691, 23.089], [9.548, 7.099, 22.606], [6.044, 8.357, 24.188], [2.546, 9.828, 22.801], [0.168, 7.277, 15.842], [4.31, 2.945, 16.871], [0.441, 8.655, 17.5], [4.812, 10.327, 13.868], [9.389, 3.429, 18.517], [6.7, 7.252, 16.143], [10.219, 3.795, 14.124], [6.508, 3.765, 15.003], [2.505, 0.48, 18.794], [8.072, 1.196, 11.967], [5.96, 5.556, 19.312], [6.278, 7.154, 11.69], [6.502, 3.445, 18.062], [2.671, 1.602, 16.851], [8.032, 1.085, 17.187], [5.715, 0.54, 18.286], [9.629, 5.884, 19.103], [8.23, 7.273, 12.42], [6.345, 2.137, 16.529], [7.483, 5.904, 17.19], [10.278, 5.908, 13.922], [8.096, 3.568, 20.712], [8.285, 4.654, 13.076], [4.572, 6.151, 17.104], [1.658, 10.362, 14.383], [8.625, 7.494, 15.369]]}, "structure_after_r2SCAN": {"cell_angstrom": [10.5, 10.5, 30.0], "elements": "Si O Si O O O O O O Si O O O O Si Si O Si O Si O O O O Si O Si Si O O Si O O Si Si Si O O O Si O Si O O O Si Si Si Si O O O O O O O O O O O Si Si O O Si O O Si O O O O Hf O O O O O O O O O O O Hf Hf Hf O Hf O O O O O Hf Hf O O Hf O Hf O O O Hf O O O O Hf Hf O O Hf O O O O Hf Hf O O Hf Hf O O Hf O O Hf O O O Hf Hf O O O Hf O Hf O Hf O U O O In O U In O O O O U O In O O O O U O O O O O In O", "tags": "11101010110010101110000110000110000010011010110111100110111000100001110011112122211211121222111221212222121122212221211121121112211112211221222211111111111111111111111111", "positions_angstrom": [[6.984, 0.169, 11.356], [9.946, 1.208, 10.127], [2.982, 8.265, 11.772], [9.895, 1.526, 6.31], [6.046, 3.364, 12.346], [2.95, 8.216, 5.588], [4.278, 7.227, 11.916], [3.954, 6.67, 9.012], [6.1, 5.902, 13.272], [8.966, 2.202, 11.004], [7.539, 0.433, 5.541], [5.524, 9.154, 5.513], [1.603, 7.424, 11.769], [8.316, 4.594, 7.953], [3.088, 7.018, 17.1], [4.426, 3.384, 8.836], [4.157, 1.51, 12.716], [7.281, 4.41, 9.217], [1.754, 2.215, 10.713], [0.412, 2.685, 6.853], [1.203, 8.597, 7.499], [1.874, 0.763, 8.477], [1.94, 2.366, 6.436], [7.006, 5.667, 10.285], [9.162, 5.996, 12.566], [10.326, 4.081, 6.288], [7.068, 9.426, 5.983], [8.041, 10.284, 8.582], [0.317, 2.795, 8.482], [5.774, 8.172, 9.92], [1.115, 2.197, 12.217], [9.375, 7.399, 7.533], [2.1, 6.208, 7.082], [9.219, 7.242, 5.916], [4.06, 9.236, 6.242], [2.875, 1.327, 7.287], [0.858, 0.708, 12.686], [3.12, 4.274, 8.507], [8.546, 5.795, 5.59], [6.69, 4.346, 13.429], [6.338, 9.511, 12.315], [1.636, 7.568, 6.309], [0.23, 8.743, 14.392], [5.764, 4.244, 8.482], [8.007, 3.232, 10.151], [5.028, 2.28, 11.634], [8.265, 1.59, 6.418], [4.29, 8.225, 9.223], [0.635, 6.822, 10.615], [4.363, 3.132, 10.43], [7.699, 9.949, 10.098], [0.289, 7.352, 5.383], [3.415, 0.221, 6.243], [9.989, 5.846, 11.191], [3.25, 8.904, 10.28], [9.588, 9.929, 8.247], [10.066, 2.935, 11.986], [5.836, 1.134, 10.781], [1.153, 3.184, 17.188], [7.849, 1.303, 7.997], [10.303, 8.498, 8.296], [2.657, 5.803, 8.556], [1.47, 5.916, 9.61], [7.112, 9.356, 7.615], [8.732, 4.411, 6.409], [4.313, 8.902, 7.793], [8.168, 8.371, 5.381], [0.888, 1.66, 9.462], [3.067, 9.25, 13.017], [10.478, 8.07, 9.835], [4.19, 2.051, 7.933], [7.878, 3.098, 5.917], [4.314, 9.979, 19.087], [5.606, 8.47, 14.823], [0.843, 5.955, 20.535], [1.661, 3.197, 13.37], [0.711, 4.325, 24.279], [3.348, 0.275, 15.339], [4.212, 4.325, 24.279], [0.712, 9.574, 24.28], [9.464, 1.916, 22.27], [4.007, 0.735, 20.57], [3.314, 3.42, 19.247], [7.712, 9.573, 24.279], [7.615, 10.251, 18.528], [4.447, 4.524, 18.112], [5.762, 7.261, 20.265], [4.213, 9.573, 24.279], [2.556, 7.166, 20.147], [5.963, 9.891, 22.46], [5.961, 1.918, 22.27], [9.463, 9.89, 22.459], [7.87, 0.729, 20.376], [9.076, 2.982, 15.223], [0.614, 4.624, 18.548], [2.462, 8.423, 23.85], [4.209, 7.133, 24.217], [2.448, 5.897, 18.229], [9.463, 3.174, 23.852], [0.71, 0.873, 15.959], [4.213, 5.758, 22.749], [7.714, 4.324, 24.28], [7.715, 7.132, 24.22], [4.214, 1.884, 24.226], [9.672, 7.329, 20.203], [2.462, 4.642, 22.461], [7.738, 6.464, 20.515], [3.287, 8.272, 18.135], [9.463, 4.638, 22.457], [5.963, 3.173, 23.853], [9.463, 8.422, 23.85], [0.15, 5.616, 16.478], [0.712, 7.132, 24.223], [4.214, 0.511, 22.754], [2.457, 7.169, 22.266], [4.048, 8.51, 20.516], [0.713, 1.883, 24.225], [7.271, 8.793, 17.058], [9.843, 2.103, 16.76], [0.53, 9.888, 18.759], [2.464, 1.921, 22.271], [6.131, 1.049, 14.882], [9.298, 2.177, 20.181], [2.462, 3.175, 23.854], [0.698, 0.701, 20.605], [0.98, 8.467, 20.087], [2.35, 1.94, 20.192], [5.964, 4.641, 22.461], [5.963, 7.166, 22.268], [7.782, 4.889, 18.917], [9.701, 0.883, 18.492], [0.679, 3.227, 20.013], [9.101, 8.984, 19.271], [7.714, 0.508, 22.752], [0.712, 5.76, 22.75], [6.174, 9.038, 19.397], [2.237, 7.27, 15.784], [7.713, 1.882, 24.222], [0.714, 0.511, 22.753], [4.121, 5.967, 20.636], [7.715, 5.758, 22.75], [9.466, 7.166, 22.268], [5.962, 8.423, 23.849], [2.464, 9.894, 22.462], [0.056, 7.31, 15.606], [4.185, 3.085, 16.616], [0.364, 8.648, 17.235], [4.764, 10.305, 13.809], [9.298, 3.519, 18.212], [6.627, 7.266, 15.891], [10.385, 3.894, 14.073], [6.454, 3.879, 14.937], [2.405, 0.553, 18.499], [8.09, 1.203, 11.956], [5.88, 5.726, 18.961], [6.277, 7.201, 11.629], [6.338, 3.52, 17.897], [2.569, 1.711, 16.614], [7.899, 1.218, 16.949], [5.578, 0.629, 17.922], [9.543, 5.977, 18.758], [8.21, 7.296, 12.287], [6.165, 2.193, 16.365], [7.437, 5.925, 16.916], [10.33, 5.953, 13.702], [7.993, 3.658, 20.402], [8.265, 4.684, 12.982], [4.485, 6.238, 16.775], [1.586, 10.305, 14.314], [8.474, 7.362, 15.002]]}, "run_times": ["melt and quench of 2 cells with the learned potential PET-MAD, 64 runs (170 atoms): 2,720 to 5,560 s each on 4 vCPUs (AMD EPYC, Intel Xeon).", "r²SCAN relaxation, 128 runs (170 atoms): 458 to 3,159 s each on 16 vCPUs (AMD EPYC, Intel Xeon).", "HSE06 single point, 4 runs (170 atoms): 828 to 1,350 s each on 16 vCPUs (AMD EPYC, Intel Xeon)."]}